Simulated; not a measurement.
{"material": "amorphous SiO₂/largely crystalline HfO₂ with an oxide layer of In, at 3.6×10¹⁴ cations/cm²", "family": "thinner and thicker dipole layers between amorphous silica and largely crystalline hafnia", "design": {"dopant": "In", "codopant": null, "share": 50, "cations": 4}, "added_cations_1e14_per_cm2": {"In": 3.63}, "method": "Learned potentials made this structure. NEP89 quenched the two films, and PET-MAD relaxed them, and then, with every mass set to 25 u, melted the middle of the stack at 5000 K, held it at 3200 K for 4.5 ps, cooled it to 1400 K in 9 ps and then to 100 K, and relaxed it. r²SCAN at 500 eV (PAW, Γ point, dipole correction) then relaxed it for up to 12 steps, towards 0.12 eV/Å. Atoms tagged 0 stayed where the potentials put them, and those tagged 2 moved as one body. The undoped stacks' and crystalline oxides' values were calculated beforehand in the DFT code, with the same PAW files. A threshold shift is the vacuum step of a blank, which is the same stack with a layer of HfO₂, less this stack's. The blank's layer has as many cations as this one. What HSE06 adds to the blank is taken from a blank with eight. No cell was tested for whether bonds still join the silica to the hafnia.", "check_against_measurements": "At this dose the method failed its check. With La, Al and Y, mean shifts from the blank were 0.165 V off, where predicting no shift gives 0.166, though the three came out in the measured order. From the stack with no layer, which wasn't the check's zero, they were 0.05 V off. The measured values were interpolated or scaled from other doses, and the other elements and quantities are unchecked at this one. No measured shift was compared for In.", "limits": "There is no silicon channel, gate metal or fixed charge, and the layer was put at the interface by hand. The potentials have no explicit long-range electrostatics. PET-MAD's energies favour large dipoles more than r²SCAN's do, so it probably exaggerates differences between layers. The slab's free faces can set its gap. The melt's height is fixed by an assumed volume for each oxide, which the added thickness mostly repeats.", "note": "This is one small glass. Its step scatters from glass to glass by 0.6 to 1.2 V, depending on the layer, so only the mean of many is a prediction. A state's shares are as the DFT code divides it among the atoms, and another division would give other shares.", "zero_of_the_shifts": "The blank only adds HfO₂ to HfO₂, which should shift nothing, yet its vacuum step lies 0.21 ± 0.05 V from that of the stack with no layer, for an unknown cause. So the zero of these shifts is unsure by about that much, and those from the blank were mostly more negative than the measured ones. This layer's mean shift is negative from the blank and positive from the stack with no layer, so the calculation doesn't show which way it moves a threshold.", "threshold_shift_of_all_cells_V": {"mean": -0.152, "standard_error": 0.062, "cells": 127, "mean_from_the_stack_with_no_layer": 0.06}, "r2SCAN": {"vacuum_step_hafnia_less_silica_eV": -2.363, "slab_gap_eV": 3.333, "highest_filled_state_shares": {"O": 0.95, "Si": 0.03, "Hf": 0.0, "In": 0.02}, "lowest_empty_state_shares": {"O": 0.48, "Si": 0.0, "Hf": 0.51, "In": 0.01}, "threshold_shift_V": 0.372, "largest_force_left_eV_per_angstrom": 0.074, "dopants": {"In": {"effective_coordination_number": 4.54, "oxygen_bond_angstrom": 2.121, "share_of_its_oxygens_on_Si": 0.56, "share_of_its_oxygens_on_Hf": 0.5}}, "Si_O_Si_bridges": 42, "oxygens_on_one_Si": 12, "O_O_bonds": 0}, "structure_from_the_learned_potentials": {"cell_angstrom": [10.5, 10.5, 28.0], "elements": "O O O Si O O O Si Si Si O O O O Si O O O O O O O O O O Si Si O O O Si Si O Si O O Si O O O Si Si Si O Si O O Si O O O O O O O O Si O Si O O Si Si O Si O Si Si O Si O O O Hf O O Hf O O Hf O O O Hf O O Hf Hf Hf O O Hf Hf O O O Hf Hf O O O O O O O Hf O Hf Hf Hf O O O O O O O Hf O O Hf O O Hf O Hf O O O Hf Hf O Hf O O O O O O O O Hf Hf O O In O O O In O In In O", "tags": "1001110110101101100000101001101011100010000010100111001000101100001101112212211111121222211122112122221221111212122211112211211111112121122221211111111111", "positions_angstrom": [[9.337, 0.43, 12.973], [8.244, 7.063, 5.217], [1.873, 1.411, 7.036], [2.246, 4.671, 10.843], [1.98, 5.291, 12.376], [2.395, 6.093, 10.113], [1.326, 9.439, 7.305], [7.659, 6.09, 11.086], [10.289, 2.902, 9.632], [7.905, 9.722, 8.512], [7.648, 2.195, 11.876], [9.821, 8.393, 6.495], [6.44, 9.863, 12.54], [10.292, 2.586, 15.871], [4.308, 3.884, 6.425], [3.249, 0.045, 12.079], [5.954, 3.097, 9.979], [9.495, 9.501, 8.842], [7.973, 9.884, 5.301], [5.726, 4.216, 5.702], [7.394, 2.097, 5.569], [3.8, 10.243, 7.53], [1.595, 9.734, 14.032], [7.485, 3.846, 7.618], [7.512, 5.93, 9.451], [7.238, 3.66, 6.005], [0.405, 1.994, 6.785], [1.116, 3.682, 10.232], [6.871, 4.808, 11.773], [1.698, 5.361, 7.772], [4.314, 6.456, 15.542], [2.68, 9.256, 8.153], [3.641, 3.928, 10.614], [3.301, 9.233, 11.118], [9.963, 1.766, 10.719], [7.784, 0.582, 7.631], [1.443, 4.853, 6.241], [3.001, 4.612, 5.731], [7.44, 4.377, 16.529], [8.394, 4.509, 5.227], [8.338, 4.94, 8.476], [3.43, 1.327, 7.426], [1.965, 6.646, 8.711], [0.536, 7.417, 8.768], [6.352, 9.007, 11.186], [4.382, 4.26, 8.029], [9.227, 4.096, 9.524], [0.031, 8.687, 7.898], [7.431, 8.528, 7.474], [2.456, 9.547, 9.756], [2.728, 7.958, 11.947], [4.808, 8.908, 10.679], [0.649, 3.451, 6.148], [0.347, 5.81, 5.438], [7.127, 9.7, 9.911], [4.195, 2.248, 6.338], [9.213, 5.822, 5.753], [9.158, 5.789, 7.38], [6.419, 3.251, 11.55], [9.852, 1.128, 5.905], [3.497, 6.732, 14.138], [2.629, 0.341, 13.569], [8.248, 0.815, 6.078], [3.086, 7.684, 8.092], [8.273, 8.459, 6.058], [10.147, 2.132, 8.181], [2.27, 6.889, 13.053], [4.472, 3.303, 9.367], [3.798, 1.894, 8.898], [9.228, 1.802, 12.162], [0.747, 7.22, 13.538], [6.902, 7.494, 11.46], [9.094, 0.999, 20.507], [5.17, 9.836, 21.208], [1.572, 6.393, 18.988], [3.896, 2.693, 22.406], [5.369, 6.156, 20.896], [5.675, 0.848, 16.769], [9.46, 7.835, 20.088], [5.656, 3.14, 16.306], [9.899, 4.853, 17.752], [3.29, 9.328, 17.614], [7.731, 9.489, 17.798], [2.789, 7.718, 22.152], [5.672, 9.478, 19.173], [1.002, 4.369, 20.713], [5.263, 2.623, 20.865], [7.723, 0.956, 22.044], [0.332, 6.365, 20.695], [2.173, 4.058, 17.17], [3.724, 1.973, 18.251], [6.795, 0.681, 18.35], [2.549, 4.372, 22.015], [3.35, 9.673, 22.601], [8.88, 3.817, 20.201], [7.093, 6.917, 19.849], [10.431, 2.567, 20.972], [2.465, 3.255, 18.862], [5.969, 8.104, 21.697], [6.818, 5.944, 22.393], [3.756, 4.276, 20.37], [6.284, 4.342, 20.489], [6.787, 2.277, 14.89], [8.683, 9.477, 22.006], [1.095, 8.314, 21.243], [3.135, 7.543, 18.426], [0.539, 7.577, 16.759], [3.674, 0.549, 16.694], [9.37, 8.56, 16.921], [7.944, 7.578, 21.567], [3.855, 2.679, 15.656], [9.092, 2.626, 22.525], [9.781, 3.108, 13.032], [1.418, 2.702, 22.578], [1.52, 6.127, 22.457], [1.073, 0.71, 21.037], [10.383, 9.881, 18.467], [6.413, 7.845, 18.199], [3.979, 0.237, 14.575], [8.585, 1.771, 17.85], [10.181, 9.806, 20.444], [3.823, 7.746, 20.494], [0.713, 2.287, 18.971], [1.815, 2.953, 15.253], [6.107, 0.013, 22.783], [7.377, 6.318, 15.498], [5.256, 2.748, 12.537], [7.997, 6.932, 17.268], [8.654, 7.958, 15.018], [10.463, 1.067, 17.249], [8.34, 3.726, 18.23], [5.273, 5.122, 15.453], [7.856, 4.27, 21.891], [4.889, 6.581, 18.658], [6.386, 0.895, 20.479], [1.802, 1.233, 16.472], [2.05, 1.859, 13.636], [6.617, 2.708, 22.374], [9.248, 6.002, 21.903], [3.773, 0.897, 20.53], [3.974, 5.984, 22.414], [0.934, 5.674, 16.827], [2.649, 1.092, 22.176], [0.984, 4.824, 14.965], [3.116, 6.499, 16.656], [10.23, 5.363, 13.129], [8.548, 5.217, 14.363], [6.333, 2.821, 18.335], [9.178, 6.15, 11.58], [8.644, 3.176, 14.81], [5.571, 7.479, 16.027], [5.716, 1.004, 13.451], [10.117, 9.261, 13.942], [9.824, 10.217, 15.896]]}, "structure_after_r2SCAN": {"cell_angstrom": [10.5, 10.5, 28.0], "elements": "O O O Si O O O Si Si Si O O O O Si O O O O O O O O O O Si Si O O O Si Si O Si O O Si O O O Si Si Si O Si O O Si O O O O O O O O Si O Si O O Si Si O Si O Si Si O Si O O O Hf O O Hf O O Hf O O O Hf O O Hf Hf Hf O O Hf Hf O O O Hf Hf O O O O O O O Hf O Hf Hf Hf O O O O O O O Hf O O Hf O O Hf O Hf O O O Hf Hf O Hf O O O O O O O O Hf Hf O O In O O O In O In In O", "tags": "1001110110101101100000101001101011100010000010100111001000101100001101112212211111121222211122112122221221111212122211112211211111112121122221211111111111", "positions_angstrom": [[9.233, 0.374, 12.907], [8.244, 7.063, 5.217], [1.873, 1.411, 7.036], [2.22, 4.648, 10.82], [1.872, 5.269, 12.33], [2.4, 6.07, 10.099], [1.326, 9.439, 7.305], [7.55, 6.069, 11.054], [10.271, 2.893, 9.622], [7.905, 9.722, 8.512], [7.606, 2.224, 11.879], [9.821, 8.393, 6.495], [6.333, 9.835, 12.502], [9.973, 2.536, 15.842], [4.308, 3.884, 6.425], [3.186, 0.014, 12.074], [5.944, 3.074, 9.947], [9.495, 9.501, 8.842], [7.973, 9.884, 5.301], [5.726, 4.216, 5.702], [7.394, 2.097, 5.569], [3.8, 10.243, 7.53], [1.405, 9.66, 13.938], [7.485, 3.846, 7.618], [7.455, 5.904, 9.425], [7.238, 3.66, 6.005], [0.405, 1.994, 6.785], [1.11, 3.643, 10.212], [6.752, 4.8, 11.75], [1.698, 5.361, 7.772], [4.054, 6.397, 15.479], [2.68, 9.256, 8.153], [3.629, 3.925, 10.606], [3.226, 9.213, 11.091], [9.914, 1.75, 10.693], [7.784, 0.582, 7.631], [1.443, 4.853, 6.241], [3.001, 4.612, 5.731], [7.179, 4.259, 16.414], [8.394, 4.509, 5.227], [8.338, 4.94, 8.476], [3.43, 1.327, 7.426], [1.965, 6.646, 8.711], [0.536, 7.417, 8.768], [6.273, 8.982, 11.141], [4.382, 4.26, 8.029], [9.228, 4.107, 9.53], [0.031, 8.687, 7.898], [7.431, 8.528, 7.474], [2.4, 9.572, 9.738], [2.585, 7.956, 11.888], [4.726, 8.875, 10.645], [0.649, 3.451, 6.148], [0.347, 5.81, 5.438], [7.088, 9.675, 9.896], [4.195, 2.248, 6.338], [9.213, 5.822, 5.753], [9.158, 5.789, 7.38], [6.352, 3.23, 11.525], [9.852, 1.128, 5.905], [3.325, 6.722, 14.057], [2.438, 0.276, 13.516], [8.248, 0.815, 6.078], [3.086, 7.684, 8.092], [8.273, 8.459, 6.058], [10.147, 2.132, 8.181], [2.106, 6.87, 12.97], [4.459, 3.303, 9.357], [3.798, 1.894, 8.898], [9.17, 1.759, 12.121], [0.577, 7.175, 13.454], [6.8, 7.469, 11.431], [8.675, 0.88, 20.384], [4.752, 9.717, 21.085], [1.252, 6.254, 18.917], [3.478, 2.574, 22.282], [4.951, 6.037, 20.772], [5.368, 0.772, 16.717], [9.054, 7.724, 19.954], [5.38, 3.042, 16.238], [9.604, 4.816, 17.703], [2.937, 9.271, 17.54], [7.408, 9.36, 17.692], [2.371, 7.6, 22.029], [5.335, 9.357, 19.064], [0.583, 4.25, 20.589], [4.845, 2.504, 20.742], [7.305, 0.837, 21.92], [-0.086, 6.246, 20.572], [1.841, 3.976, 17.083], [3.44, 1.954, 18.188], [6.506, 0.564, 18.269], [2.131, 4.253, 21.892], [2.932, 9.554, 22.477], [8.464, 3.685, 20.07], [6.704, 6.781, 19.742], [10.013, 2.448, 20.849], [2.081, 3.164, 18.766], [5.55, 7.985, 21.574], [6.4, 5.825, 22.27], [3.337, 4.157, 20.247], [5.866, 4.223, 20.365], [6.523, 2.152, 14.846], [8.265, 9.358, 21.883], [0.677, 8.195, 21.119], [2.754, 7.463, 18.311], [0.281, 7.517, 16.773], [3.376, 0.482, 16.646], [9.053, 8.434, 16.831], [7.526, 7.459, 21.444], [3.561, 2.655, 15.591], [8.674, 2.507, 22.402], [9.733, 3.039, 13.032], [1.0, 2.583, 22.454], [1.102, 6.008, 22.333], [0.655, 0.591, 20.914], [10.033, 9.78, 18.365], [6.073, 7.727, 18.082], [3.752, 0.189, 14.558], [8.288, 1.58, 17.714], [9.762, 9.687, 20.321], [3.405, 7.627, 20.371], [0.318, 2.193, 18.849], [1.526, 2.882, 15.155], [5.689, -0.106, 22.66], [7.108, 6.196, 15.39], [5.17, 2.701, 12.473], [7.685, 6.819, 17.166], [8.421, 7.818, 14.924], [10.166, 0.932, 17.115], [8.108, 3.549, 18.063], [5.024, 5.067, 15.391], [7.437, 4.151, 21.768], [4.515, 6.494, 18.556], [5.968, 0.776, 20.356], [1.515, 1.17, 16.379], [1.834, 1.78, 13.558], [6.199, 2.59, 22.25], [8.83, 5.883, 21.78], [3.355, 0.778, 20.406], [3.556, 5.865, 22.291], [0.628, 5.596, 16.753], [2.23, 0.973, 22.053], [0.725, 4.769, 14.884], [2.819, 6.415, 16.549], [10.06, 5.294, 13.097], [8.315, 5.111, 14.28], [6.105, 2.72, 18.239], [9.066, 6.133, 11.559], [8.365, 3.059, 14.652], [5.285, 7.425, 15.98], [5.471, 0.921, 13.384], [9.931, 9.148, 13.849], [9.564, 10.072, 15.774]]}, "run_times": ["melt and quench of 2 cells with the learned potential PET-MAD, 64 runs (154 atoms): 1,990 to 5,156 s each on 4 vCPUs (AMD EPYC, Intel Xeon).", "r²SCAN relaxation, 127 runs (154 atoms): 94 to 569 s each on 16 vCPUs (AMD EPYC, Intel Xeon).", "HSE06 single point, 4 runs (154 atoms): 332 to 412 s each on 16 vCPUs (AMD EPYC)."]}